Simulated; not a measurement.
{"formula": "RbLuP2O7", "space_group": "P2_1/c", "property": "refractive index and optical absorption", "method": {"name": "r²SCAN by independent particles, moved to HSE06's gap, without excitons, local fields, phonons or spin–orbit coupling", "program": "dft", "known_error": "In our tests on 54 crystals with direct gaps over 1.2 eV, it missed the refractive index measured below the gap by 3% on average, while Abbe numbers were about a quarter too high, and absorption near the edge was often only half the measured."}, "notes": ["r²SCAN puts lutetium's filled 4f level too high, so it may form the valence top here or mix into it, where a real crystal's doesn't.", "The onsets share the error of HSE06's gap. In our tests on 19 crystals other than halides to which it gave over 6 eV, HSE06 missed the measured gap, mostly an edge of absorption, by 0.65 eV on average, and was usually too narrow.", "The remaining notes are on the crystal's structure and ground state.", "The gap in r²SCAN is typically 20 to 30% too narrow, by our tests."], "structure": {"cell": {"a": 7.693, "b": 10.798, "c": 8.637, "beta": 105.54}, "sites": [["Rb", "4e", 0.1868, 0.1792, 0.0594], ["Lu", "4e", 0.2345, 0.5977, 0.2542], ["P", "4e", 0.1305, 0.5997, 0.8199], ["P", "4e", 0.4361, 0.6371, 0.6878], ["O", "4e", 0.0075, 0.5015, 0.7205], ["O", "4e", 0.0777, 0.7285, 0.7514], ["O", "4e", 0.1421, 0.5917, 0.9961], ["O", "4e", 0.3301, 0.569, 0.803], ["O", "4e", 0.3287, 0.6094, 0.5172], ["O", "4e", 0.3779, 0.0786, 0.7681], ["O", "4e", 0.4485, 0.7263, 0.2314]], "relaxed_in": "r²SCAN", "starting_structure": "a calculated one from the Materials Project"}, "values": {"refractive_index_at_long_wavelengths": 1.58, "electronic_permittivity": 2.49, "refractive_index_at_589_nm": 1.59, "refractive_index_at_589_nm_by_polarisation": {"at 16° from a": 1.58, "along b": 1.59, "at 31° from c": 1.6}, "birefringence_at_long_wavelengths": 0.016, "birefringence_at_589_nm": 0.017, "abbe_number": 75, "onset_of_direct_absorption_at_1_per_μm_eV": 7.73, "onset_above_band_gap_eV": 0.84, "onset_of_direct_absorption_at_10_per_μm_eV": 8.71, "direct_absorption_at_589_nm_per_μm": 0, "efficiency_of_an_ideal_solar_cell_0.5_μm_thick_by_direct_absorption_percent": 0.0}, "ground_state": {"method": "r²SCAN", "program": "dft", "energy_above_hull_meV_per_atom": 0, "magnetic_order": "none"}, "notes_on_the_results": {"notes": ["Every transition is moved up by 1.11 eV, which makes the least direct gap 6.96 eV, as in HSE06. The band gap in HSE06 is 6.89 eV, and without phonons nothing is absorbed between the two.", "The transition across r²SCAN's least direct gap, at Γ, is forbidden or nearly so: its Kane energy 2|p|²/m is under 0.01 eV. The first transition at that point whose mean Kane energy is 1 eV or more lies 1.93 eV higher.", "Direct absorption that is under 1 per μm, but can still matter in a thick piece, begins at the least direct gap of 6.96 eV.", "Some polarisation reaches 1 per μm at 7.67 eV, and at 7.81 eV all of them do, a spread of 0.14 eV. The first polarisation lies along b and the last at 38° from c, 90° apart.", "Up to 14 eV, the mean ε₂, smoothed by 0.1 eV, has peaks of 2.5 at 9.3 eV and 2.7 at 11.3 eV."]}, "run_times": {"this_property": ["HSE06 single point with band energies (44 atoms, 8 k-points, bands at 4 k-points): 41 s on 32 vCPUs (Intel Xeon).", "r²SCAN single point with independent-particle optics (44 atoms, 36 k-points, 344 bands, k·p interpolation between the k-points): 96 s on 16 vCPUs (AMD EPYC).", "r²SCAN single point with independent-particle optics (44 atoms, 36 k-points, 1 k-point for the optics, 116 empty bands): 35 s on 16 vCPUs (AMD EPYC).", "Together these used 57 vCPU-minutes."]}}